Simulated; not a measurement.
{"formula": "Ba2BiFeSe5", "space_group": "Pnma", "property": "Bader charges", "method": {"name": "r²SCAN+rVV10, with Bader's analysis of the density", "program": "our DFT code", "known_error": "In our tests on over 100 crystals, our DFT code's and VASP's mean charges of an element differed by 0.01 e in the median, and by about 0.3 e at most, in perchlorates, where our DFT code's match a calculation with all the electrons."}, "notes": ["Sites are numbered by element in the order of the structure's list, and are given only where an element's atoms differ by 0.05 e or more.", "A Bader charge is not an oxidation state: in a salt it's usually smaller, and in an alloy it also counts how the atoms share the space.", "Our own script averages the atoms' charges, and gives any maximum of the density on a bond between two like atoms of a non-metal or metalloid to those atoms.", "The values leave out spin–orbit coupling.", "The remaining notes are on the crystal's structure and ground state.", "Without a U, the gap in r²SCAN+rVV10 of a compound with moments on an open d shell can be several times too narrow.", "r²SCAN+rVV10 can choose the wrong magnetic order, or give one to a crystal that really has none."], "structure": {"cell": {"a": 12.631, "b": 9.175, "c": 9.185}, "sites": [["Ba", "8d", 0.1761, 0.0089, 0.1157], ["Bi", "4c", 0.4793, 0.25, 0.9724], ["Fe", "4c", 0.4022, 0.25, 0.3293], ["Se", "4c", 0.0052, 0.25, 0.961], ["Se", "4c", 0.2199, 0.25, 0.3857], ["Se", "4c", 0.2802, 0.25, 0.8709], ["Se", "8d", 0.0585, 0.5386, 0.6851]], "relaxed_in": "r²SCAN+rVV10", "starting_structure": "a calculated one from the Materials Cloud three-dimensional crystals database, as copied in the data set Massive Atomic Diversity"}, "values": {"mean_charges_e": {"Ba": 1.47, "Bi": 1.12, "Fe": 0.98, "Se": -1.01}, "charges_of_unlike_sites_e": {"Se1": -1.05, "Se2": -1.12, "Se3": -1.05, "Se4": -0.91}, "mean_basin_volumes_Å3": {"Ba": 27.4, "Bi": 25.2, "Fe": 12.6, "Se": 34.7}}, "ground_state": {"method": "r²SCAN+rVV10", "program": "our DFT code", "energy_above_hull_meV_per_atom": 0, "magnetic_order": "antiferromagnetic"}, "run_times": {"this_property": ["Our DFT code, r²SCAN+rVV10 single point with Bader charges (72 atoms, 16 k-points, spin-polarised): 32 min on 16 vCPUs (AMD EPYC)."]}}